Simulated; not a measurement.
{"formula": "Sr3FeScO6", "space_group": "R-3c", "property": "lattice thermal conductivity", "of": {"temperature_K": 600}, "method": {"name": "the phonons' Boltzmann equation with three-phonon, four-phonon and isotope scattering but none by spins, and wave-like tunnelling between branches, on forces from r²SCAN+U", "program": "The DFT code, phono3py 4.13 and FourPhonon 1.3, with our own scripts for the force constants", "known_error": "In our test of r²SCAN near 300 K on 7 crystals with such strongly damped phonons, it was typically a factor of 1.4 from the measured value, and mostly too low. None of those was a metal or a magnet, or held hydrogen."}, "notes": ["The crystal is taken as perfectly ordered, and any mixing of its elements on one kind of site, as in a solid solution, would usually lower the conductivity, and greatly if their masses differ widely.", "The conductivity is a mean over directions, for the perfect lattice as it is at 0 K, whether or not that survives to this temperature.", "The force constants were fitted to the forces in 32 randomly displaced supercells, with Born charges found by perturbation theory with PBEsol+U, on the crystal as relaxed in that, with a U of 3.5 eV on Fe.", "The strongest bonds set the cubic forces' share, which says little of a loosely held atom.", "The carriers' medians are weighted by the heat that each mode carries, and that of the free path needn't be the product of the other two. These medians follow whichever modes still carry the heat, so more scattering can raise them.", "The carriers' speed along a direction is only its part that way, and the figures that name no direction are of the mean.", "Branches are counted from the lowest at each wavevector.", "The phonons' mesh has 375 wavevectors, and a listed mode's share of the heat is that of all its equivalent wavevectors together. The modes nearest Γ also stand for the longer waves that the mesh misses, so their shares, and those of the lowest frequencies, depend on the mesh.", "Tunnelling between branches is in the conductivity, and is left out of the shares of the heat and of the medians.", "The heat capacity and the diffusivity too are the vibrations' alone.", "Wavevectors q are in the reciprocal axes of the conventional cell.", "The remaining notes are on the crystal's structure and ground state.", "In our tests on oxides, the gap in r²SCAN with a U missed measured ones by 0.5 eV on average, and was about as often too wide as too narrow.", "r²SCAN+U can choose the wrong magnetic order, or give one to a crystal that really has none."], "caution": "Some of these results are doubtful; see the notes after them.", "values": {"conductivity_W_per_m_K": 3.2, "conductivity_by_axis_W_per_m_K": {"a": 2.3, "b": 2.3, "c": 5.1}, "isotopically_pure_conductivity_W_per_m_K": 3.2, "conductivity_in_100_nm_grains_W_per_m_K": 2.9, "conductivity_by_axis_within_one_100_nm_grain_W_per_m_K": {"a": 2.0, "b": 2.0, "c": 4.7}, "frequency_below_which_heat_is_carried_in_100_nm_grains_cm-1": {"50%": 94, "90%": 336}, "percent_of_heat_by_the_lowest_three_branches_in_100_nm_grains": 54, "lattice_thermal_diffusivity_mm2_per_s": 1.1, "isochoric_heat_capacity_MJ_per_m3_K": 2.88, "heat_carriers": {"median_free_path_nm": 8.0, "median_speed_km_per_s": 3.3, "median_lifetime_ps": 2.3, "percent_of_heat_capacity_that_carries_half_the_heat": 1.2}, "heat_carriers_along_the_best_direction": {"median_speed_km_per_s": 3.2, "median_lifetime_ps": 0.93, "percent_of_heat_capacity_that_carries_half_the_heat": 2.1}, "heat_carriers_along_the_worst_direction": {"median_speed_km_per_s": 2.6, "median_lifetime_ps": 3.9, "percent_of_heat_capacity_that_carries_half_the_heat": 0.34}, "frequency_below_which_heat_is_carried_cm-1": {"50%": 83, "90%": 333}, "percent_of_heat_by_frequency_cm-1": {"0 to 50": 23, "50 to 100": 38, "100 to 150": 8, "150 to 200": 6, "200 to 250": 4, "250 to 300": 9, "300 to 350": 5, "350 to 400": 4, "over 400": 3}, "percent_of_heat_by_branch": {"1": 19, "2": 23, "3": 19, "4": 2, "5": 1, "6": 0, "7 to 66": 36}, "modes_that_carry_the_most_heat": [{"branch": 3, "at": "q = (1/5, 0, 0)", "equivalent_wavevectors": 6, "frequency_cm-1": 50, "speed_km_per_s": 6.2, "lifetime_ps": 8.0, "percent_of_heat": 5.5}, {"branch": 1, "at": "q = (1/5, 0, 0)", "equivalent_wavevectors": 6, "frequency_cm-1": 26, "speed_km_per_s": 3.2, "lifetime_ps": 16, "percent_of_heat": 3.0}, {"branch": 2, "at": "q = (1/5, 0, 0)", "equivalent_wavevectors": 6, "frequency_cm-1": 28, "speed_km_per_s": 3.6, "lifetime_ps": 12, "percent_of_heat": 2.8}, {"branch": 2, "at": "q = (1/5, 0, 1/5)", "equivalent_wavevectors": 6, "frequency_cm-1": 43, "speed_km_per_s": 4.2, "lifetime_ps": 11, "percent_of_heat": 2.7}, {"branch": 2, "at": "q = (0, 1/5, 1/5)", "equivalent_wavevectors": 6, "frequency_cm-1": 43, "speed_km_per_s": 4.1, "lifetime_ps": 10, "percent_of_heat": 2.5}, {"branch": 3, "at": "q = (0, 1/5, 1/5)", "equivalent_wavevectors": 6, "frequency_cm-1": 59, "speed_km_per_s": 5.7, "lifetime_ps": 5.2, "percent_of_heat": 2.4}, {"branch": 3, "at": "q = (1/5, 0, 1/5)", "equivalent_wavevectors": 6, "frequency_cm-1": 62, "speed_km_per_s": 5.7, "lifetime_ps": 4.9, "percent_of_heat": 2.3}, {"branch": 3, "at": "q = (0, 0, 1/5)", "equivalent_wavevectors": 2, "frequency_cm-1": 45, "speed_km_per_s": 7.0, "lifetime_ps": 9.8, "percent_of_heat": 2.3}], "heat_capacity_weighted_anharmonic_linewidth_percent_of_frequency": 5.8, "cubic_forces_at_classical_thermal_displacements_percent_of_harmonic": 19, "four_phonon_percent_of_heat_carrying_phonons_scattering": 12, "tunnelling_percent_of_conductivity": 26}, "structure": {"cell": {"a": 9.741, "c": 10.996}, "sites": [["Sr", "18e", 0.3661, 0, 0.25], ["Fe", "6b", 0, 0, 0], ["Sc", "6a", 0, 0, 0.25], ["O", "36f", 0.02, 0.1714, 0.3828]], "relaxed_in": "r²SCAN+U (U = 2.5 eV on Fe)", "starting_structure": "a guess, made by putting other elements into another crystal's structure, and relaxing or resizing it with learned potentials"}, "ground_state": {"method": "r²SCAN+U", "program": "dft", "energy_above_hull_meV_per_atom": 11, "magnetic_order": "antiferromagnetic"}, "notes_on_the_results": {"notes": ["The forces are those of the antiferromagnetic state that was calculated, at 0 K. Its spins then have less symmetry than the crystal, so the fit averages the force constants over their domains, and misses the harmonic forces by 0.2%. Heat that the spins carry is left out, and so is their scattering of phonons. That scattering would lower the lattice's part, above all where the spins are disordered. In our test at 300 K, MnF₂, MnO and MnTe, and NiO and Fe₂O₃ with a U, came out at 0.7 to 1.4 times their measured conductivities, but Cr₂O₃ at 3.4 times.", "The conductivity would be 12% higher without four-phonon scattering, and unchanged in the relaxation-time approximation.", "Our own correction for the longest sound waves, which phono3py's mesh samples poorly, gives 9% of the conductivity.", "The grains' walls are taken to scatter every phonon. The conductivity in grains includes 0.85 W/(m K) of tunnelling, which was calculated again with the walls' scattering added to the modes' widths. The values by axis within one grain include tunnelling.", "Tunnelling isn't calculated again for the mean values without four-phonon scattering and with one isotope of each element, but is held at 0.85 W/(m K).", "By the fitted force constants, the lowest optical mode at Γ is 114 cm⁻¹, with 98% of its kinetic energy on Sr; and the lowest mode of the waves that double the cell, at q = (1/2, 0, 1/2), is 78 cm⁻¹, moving the atoms mostly perpendicular to c, with 64% of its kinetic energy on Sr, 16% on O and 11% on Fe. A mode can be low because its atoms are heavy, so these shares needn't show which atom is held most loosely.", "At 600 K its phonons are strongly damped. Heat then also shifts their frequencies, which is left out, and can change the value by a third or more.", "A separate calculation of its harmonic spectrum, by frozen waves, found no imaginary mode at its own wavevectors."]}, "run_times": {"this_property": ["Drawing of randomly displaced supercells: 4 s on 4 vCPUs (AMD EPYC).", "r²SCAN+U single point, 36 runs (spin-polarised): from 29 s (220 atoms, 1 k-point) to 2.7 min (220 atoms, 4 k-points) on 16 vCPUs (AMD EPYC), summing to 42 min.", "PBEsol+U single point (44 atoms, 3×3×3 k-mesh, spin-polarised): 65 s on 4 vCPUs (AMD EPYC).", "PBEsol+U single point (44 atoms, 4×4×4 k-mesh, spin-polarised): 35 s on 16 vCPUs (AMD EPYC).", "PBEsol+U relaxation (44 atoms, 3×3×3 k-mesh, spin-polarised, 6 steps): 33 s on 16 vCPUs (AMD EPYC).", "PBEsol+U single point with band energies, 2 runs (44 atoms, 4×4×4 k-mesh, spin-polarised): 46 s (bands at 13 k-points) and 70 s (bands at 28 k-points) on 16 vCPUs (AMD EPYC).", "PBEsol+U DFPT permittivity and Born charges with their ground state (44 atoms, 3×3×3 k-mesh, further k-points of its own for the field's response, spin-polarised): 2.3 min on 16 vCPUs (AMD EPYC).", "phono3py and FourPhonon, phonon Boltzmann transport with three-phonon scattering and randomly sampled four-phonon processes, after a fit of force constants to given forces (22 atoms, 375 three-phonon q-points): 5.8 min on 16 vCPUs (AMD EPYC).", "Together these used 14 vCPU-hours."]}}